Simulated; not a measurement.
{"formula": "RhIn3", "space_group": "P4_2/mnm", "property": "surface energy and work function", "of": {"face": "(0 0 1)", "termination": "In, with RhIn at 1.74 Å beneath it as cut"}, "method": {"name": "r²SCAN on a slab", "program": "dft", "known_error": "In our r²SCAN tests, work functions were 0.2 eV too low on average and up to 0.7 (37 faces of 16 crystals), and five elements' mean surface energies within 21% of measurement; compounds' are untested."}, "notes": ["The surface stress is rough: in our test on one face of a metal, it went from 0.8 to 1.9 N/m with the mesh and the thickness.", "The cut parts a slightly buckled plane of atoms, and a face that ends in the whole plane can have very different values.", "The cut breaks 16.2 In–In (3.25 Å) and 8.1 Rh–In (2.66 Å) bonds per nm², for the two new faces together.", "The slab is bare and stoichiometric. A learned potential (PET-OMat) chose its cut and starting positions, from which r²SCAN relaxed it. A reconstruction may have been missed, and no other thickness was tried."], "caution": "The crystal's structure or ground state is in some doubt; see the notes after the results.", "structure": {"cell": {"a": 7.027, "c": 7.19}, "sites": [["Rh", "4f", 0.1562, 0.1562, 0], ["In", "4c", 0, 0.5, 0], ["In", "8j", 0.3484, 0.3484, 0.258]], "relaxed_in": "r²SCAN", "starting_structure": "a calculated one from the Materials Project", "slab": {"atoms": 32, "thickness_A": 14.4, "surface_cell": {"a": 7.03, "b": 7.03, "gamma": 90.0}}}, "values": {"surface_energy_J_per_m2": 1.0, "work_function_eV": 4.36, "tensile_surface_stress_averaged_over_directions_N_per_m": 0.2, "outer_atoms_move_out_from_slab_middle_A": {"In": -0.07}}, "ground_state": {"method": "r²SCAN", "program": "dft", "energy_above_hull_meV_per_atom": 0, "magnetic_order": "none"}, "notes_on_the_results": {"notes": ["The remaining notes are on the crystal's structure and ground state.", "Learned potentials relaxed some other structures of this formula and put them higher, and DFT didn't calculate them, so one may still be lower."]}, "run_times": {"this_property": ["The learned potential PET-OMat, first guess at the structure, which DFT may not use (16 atoms): 9 s on 4 vCPUs (AMD EPYC).", "The learned potential PET-OMat, screening and relaxations of candidate slabs, 3 runs (at most 112 atoms): from 69 s (1 face) to 5.9 min (13 faces) on 16 vCPUs (AMD EPYC), summing to 8.7 min.", "r²SCAN relaxation in a fixed cell, 5 runs (cell with vacuum): from 2.8 min (32 atoms, 36 k-points, 5 steps) to 33 min (64 atoms, 18 k-points, 6 steps) on 16 vCPUs, summing to 1.8 h.", "r²SCAN single point, 9 runs: from 20 s (16 atoms, 640 k-points) to 7.0 min (64 atoms, 32 k-points, cell with vacuum) on 16 vCPUs, summing to 24 min.", "Together these used 38 vCPU-hours.", "These runs were for 5 cuts of its faces together."]}}